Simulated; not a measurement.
{"step": "MoO2I2* + AlH3* → AlH3I* + MoO2I*", "face": "Mo(110)", "about": "Part of a network of reactions for the thermal atomic layer deposition of Mo on itself. The slab was cut from the crystal at rev-vdW-DF2's lattice (a = 3.149 Å), and is 6.7 Å thick, with its lowest 50% of atoms held. In rev-vdW-DF2's tests of this slab with Cl, CO and an adatom, a finer k-mesh than the energies' moved an energy of adsorption by up to 0.03 eV (1.5%), a wider cell (where the site was the same) by 0.02 eV (0.8%), and more held layers by 0.02 eV (0.9%), where the percentages are of those energies' mean size. ", "method": "Plane-wave PAW DFT in our DFT code. rev-vdW-DF2 made the structures and vibrations, from starts that learned potentials proposed, and r²SCAN+rVV10, optB88-vdW and RPBE are single points on those structures. optB88-vdW is close kin to rev-vdW-DF2, so their agreement shows little, and RPBE has no dispersion, so it binds large fragments too weakly. A star marks what is adsorbed. Each fragment is alone in its cell on a clean face, where a film that grows is crowded and rough. Energies are electronic, with no zero-point energy unless they say so. The slab is Mo64, with its lowest 32 atoms held, in a cell of 1.12 nm² by 22.5 Å, with a dipole correction. Its k-mesh is 2×2 shifted for structures and 3×3 for energies, which are extrapolated from a Gaussian smearing of 0.2 eV. Each energy had a search for lower electronic states. rev-vdW-DF2's also tested for a magnet, and the other methods have spin only where it found one. Reactants and products are each at their lowest found, and apart, from runs that aren't among those timed here. For a metal complex that any cycle doses, a whole silane, H2, O2, O3 and N2O, that is only among the forms in which it lands from the gas.", "search": "The learned potential PET-MAD began 36 scans and 80 guesses with the bonds half made, and refined the lowest.", "known_errors": ["Against 9 binding energies of H, O and small molecules on Ru, Rh and Ir, derived from measurements, the mean absolute error was 0.33 eV (29% of the mean size) in rev-vdW-DF2, 0.49 (43%) in r²SCAN+rVV10, 0.33 (29%) in optB88-vdW and 0.29 (25%) in RPBE. In rev-vdW-DF2, all of them were too strong. RPBE's error is mostly that of NH₃ and two alkanes, which it binds too weakly or not at all. In rev-vdW-DF2, 7 differences between them of over 0.2 eV (0.61 on average) were 25% off, and 100% had the right sign. So rev-vdW-DF2 missed our pass mark (0.2 eV and 25%, with differences under 50% off and 85% right in sign). Trends between faces are barely tested. No measured case had a halogen, a precursor or a large ligand, or was on Mo or a compound.", "In all 26 whole reactions that were checked against tabulated enthalpies (of metal halides, carbonyls and RuO₄), all four methods put the way from the gaseous precursor to the film too far uphill, by a mean 1.6 to 1.9 eV a molecule (47% to 57% of the mean size). Their spread doesn't show this error, and how it's shared among the steps is unknown.", "A random 162 steps were searched again on PET-MAD alone, about three times as hard and from another seed. In rev-vdW-DF2 its top was over 0.1 eV lower (about 14% of a typical barrier) in 24, and that much higher in 11. Only 10 of the lower ones were converged saddles that lead to the products, and those were at most 0.5 eV lower.", "As a test of the program alone, VASP made r²SCAN+rVV10 single points on the same structures for 1099 steps of smaller fragments without spin. Its barriers differed from our DFT code's by a mean 0.004 eV (0.6% of their mean size), and by at most 0.03."], "outcome": "Its barrier is unknown, which doesn't show that the step is slow. The search with the potential found no path from these reactants to these products.", "reaction_energy_eV": {"rev-vdW-DF2": 0.39, "r²SCAN+rVV10": 0.47, "optB88-vdW": 0.37, "RPBE": 0.35, "range": "0.12 eV, 30% of their mean size (0.10 eV without RPBE)", "signs": "agree"}, "notes_on_the_results": {"doubts": ["MoO2I* is 0.47 eV higher in rev-vdW-DF2 in the lowest pose found with no bond past the usual limit."]}, "run_times": ["a search for a fragment's poses with the learned potential PET-MAD (69 atoms): 658 s on 16 vCPUs (AMD EPYC).", "a search for a step's saddles with the learned potential PET-MAD (73 atoms): 705 s on 16 vCPUs (Intel Xeon)."]}